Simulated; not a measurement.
{"formula": "Ca2InGa", "space_group": "P4/mmm", "property": "electric field gradients and quadrupole couplings", "method": {"name": "r²SCAN", "program": "dft", "known_error": "In our tests on 74 crystals, 83 quadrupole couplings of various elements lay typically 10% from the measured ones, and within 25% four times in five, though small ones can be far off."}, "notes": ["The gradients are for atoms at rest. Vzz is the tensor's principal value of largest size. A coupling is the size of eQVzz/h, for the isotope's tabulated quadrupole moment Q (Stone, IAEA, INDC(NDS)-0833, 2021).", "Spin–orbit coupling is left out, which can move the gradients at and beside In. In our tests it moved some heavy elements' by next to nothing, and Bi's in Bi₂Se₃ by over half."], "caution": "Some of these results are doubtful; see the notes after them.", "structure": {"cell": {"a": 5.303, "c": 3.756}, "sites": [["Ca", "2e", 0, 0.5, 0.5], ["In", "1a", 0, 0, 0], ["Ga", "1c", 0.5, 0.5, 0]], "relaxed_in": "r²SCAN", "starting_structure": "a calculated one from the Alexandria database"}, "values": {"sites": {"Ca": {"Vzz_1e21_V_per_m2": 0.21, "asymmetry": 0.94, "isotope": "43Ca", "quadrupole_coupling_size_MHz": 0.204, "highest_NQR_line_MHz": 0.04}, "In": {"Vzz_1e21_V_per_m2": 0.47, "asymmetry": 0.0, "isotope": "115In", "quadrupole_coupling_size_MHz": 8.84, "highest_NQR_line_MHz": 1.47}, "Ga": {"Vzz_1e21_V_per_m2": -0.29, "asymmetry": 0.0, "Vzz_axis": "along c", "isotope": "69Ga", "quadrupole_coupling_size_MHz": 1.18, "highest_NQR_line_MHz": 0.59}}}, "ground_state": {"method": "r²SCAN", "program": "dft", "energy_above_hull_meV_per_atom": 49, "magnetic_order": "none"}, "notes_on_the_results": {"notes": ["By Löwdin's projections, Ga's p orbital along the axis of Vzz holds 0.77 electrons, and the two across it 0.77 each on average. These counts move charge from anions to cations, so they compare only between sites with like neighbours, and to about 0.03 electron. In our tests an imbalance of under 0.2 electron followed the gradient poorly.", "At Ca and In, a coarser mesh of k-points may change the gradient by up to a quarter, or by 0.04 × 10²¹ V/m² where it is small.", "Where the asymmetry is near 1, Vzz's sign and axis say little."]}, "run_times": {"this_property": ["r²SCAN single point with electric field gradients (4 atoms, 9,450 k-points): 14 s on 16 vCPUs (AMD EPYC).", "r²SCAN single point with electric field gradients (4 atoms, 3,630 k-points): 20 s on 4 vCPUs (AMD EPYC).", "r²SCAN single point (4 atoms, 1,944 k-points): 20 s on 4 vCPUs (AMD EPYC).", "Together these used 6.4 vCPU-minutes."]}}